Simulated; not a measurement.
{"formula": "Ba3GeO5", "space_group": "I4/mcm", "property": "point defect", "of": {"defect": "O vacancy", "site": ["O", "4c", 0, 0, 0]}, "method": {"name": "r²SCAN supercell at one k-point, searched from several starting structures in PBEsol, corrected for its size, and set against HSE06's band edges", "program": "VASP 6.6.1, with our DFT code for the band edges and the permittivity, and pydefect 0.10.1 for the correction", "known_error": "Seven anion vacancies' levels were 0.6 eV from measured ones on average; formation energies were 0.5 eV off for Schottky and Frenkel pairs, nearly all in halides, and a like calculation of neutral oxygen vacancies was 0.8 eV off."}, "notes": ["The remaining notes are on the crystal's structure and ground state.", "The gap in r²SCAN is typically 20 to 30% too narrow, by our tests."], "caution": "Some of these results are doubtful; see the notes after them.", "structure": {"cell": {"a": 7.319, "c": 11.636}, "sites": [["Ba", "4a", 0, 0, 0.25], ["Ba", "8h", 0.1818, 0.6818, 0], ["Ge", "4b", 0, 0.5, 0.25], ["O", "4c", 0, 0, 0], ["O", "16l", 0.1348, 0.6348, 0.3424]], "relaxed_in": "r²SCAN", "starting_structure": "a calculated one from the Materials Project"}, "values": {"host_band_gap_eV": 4.55, "stable_charges": [2, 1, 0], "further_charges_may_be_stable": true, "transition_levels": [{"charges": "+2/+1", "above_valence_band_eV": 2.74, "below_conduction_band_eV": 1.81}, {"charges": "+1/0", "above_valence_band_eV": 3.95, "below_conduction_band_eV": 0.6}], "formation_energy_with_fermi_level_at_valence_band_top_eV": {"+2": -4.26, "+1": -1.52, "0": 2.43}, "formation_energy_with_fermi_level_in_mid_gap_eV": 0.29, "growth_for_these_energies": {"favours_the_defect": "most", "chemical_potentials_from_elements_at_0_K_eV": {"O": -3.95}, "in_equilibrium_with": ["solid BaO from the Materials Project", "solid BaGe₂ from the Materials Project"]}, "opposite_growth": {"chemical_potentials_from_elements_at_0_K_eV": {"O": -1.1}, "in_equilibrium_with": ["O₂ gas at 1000 K and 1 bar"], "adds_to_formation_energy_eV": 2.85}, "unpaired_electrons": {"+2": 0, "+1": 1, "0": 0}, "capture_of_a_carrier": {"charge_before": 1, "captures": "hole", "zero_phonon_line_eV": 2.74, "relaxation_energy_eV": 0.81, "mean_phonon_energy_meV": 38, "huang_rhys_factor": 21.3, "classical_barrier_to_nonradiative_capture_eV": 1.14, "emission_peak_if_radiative_eV": 1.92, "emission_width_at_300_K_eV": 0.52}}, "ground_state": {"method": "r²SCAN", "program": "our DFT code", "energy_above_hull_meV_per_atom": 0, "magnetic_order": "none"}, "notes_on_the_results": {"notes": ["The perfect crystal gains by a distortion that a defect or a carrier set off in another calculation, so it is probably unstable at 0 K, and these numbers are for the undistorted form.", "Charges from +2 to 0 were calculated, in a supercell of 72 atoms whose images lie 10.4 Å apart. There, at one mean-value k-point, away from Γ, VASP relaxed seven defect structures with PBEsol, and then, with r²SCAN, the best at each charge that the defect held. A relaxation stops, often at its first step in the second functional, once it is predicted to gain under 4 meV more in the first or 8 meV in the second, and that gain is counted. One that runs out of steps may have up to 50 meV left. The size correction (after Kumagai and Oba) uses a static permittivity taken as 21 to over 200 by axis. In our DFT code's perturbation theory with r²SCAN a polar vibration is imaginary, at 37i cm⁻¹, so the crystal has no static permittivity of its own, and that vibration is taken as real and very soft. Of two sites it is on the one that is lowest at a charge of +2, by 2.75 eV in PBEsol. Its other charges were started only there, and on another site its levels may differ.", "Aligned by the mean electrostatic potential, HSE06's valence-band top lies 0.74 eV below r²SCAN's, and its conduction-band bottom 0.29 eV above r²SCAN's, whose gap is 3.52 eV with the supercell's settings. Unless it is said below, a deep level stays put while those edges move, so its depth changes by that edge's shift.", "At a charge of +2, its 6 nearest Ba (at first 2.68 to 2.91 Å away) move about 0.15 Å outwards. At a charge of +1, with one unpaired electron and 80% of the atoms' spin on six Ba, its 6 nearest Ba (at first 2.68 to 2.91 Å away) move about 0.1 Å outwards. At a charge of 0, its 6 nearest Ba (at first 2.68 to 2.91 Å away) move about 0.05 Å outwards.", "At a charge of +1 the defect can capture a hole from the valence-band top, which frees 2.74 eV. The atoms then move, by 3.6 amu^½ Å in mass-weighted distance, and give 0.81 eV to phonons, so the emission peaks at 1.92 eV. Of that relaxation, 0.40 eV is the correction for the cell's size, mostly for the ions' polarisation beyond it. The motion and its forces are only those within the cell. By the forces that set off that motion, the phonons' mean energy is 38 meV, and so the Huang–Rhys factor is 21. That makes the band 0.41 eV wide at half its height in the cold, and 0.52 eV at 300 K. The two states' parabolas cross 1.1 eV up, which is the classical barrier to capture without light. Any error in HSE06's gap passes into these energies. Stiff modes rule the phonons' mean energy, so the Huang–Rhys factor is a lower bound. In our tests in GaN, this method's emission peaks were 0.15 to 0.9 eV too low.", "No run was made at a negative charge, since the search stops where PBEsol shows no level of the defect's own for more electrons, so such a state isn't ruled out.", "A separate search, for the crystal's neutral vacancies, which our DFT code relaxed from a learned potential's guesses, found this defect lower, with a formation energy at the valence-band top of 0.24 eV at a charge of 0, though perhaps on another site. So a stable charge or a level may be missing or wrong here.", "O₂ is taken as no richer than at 1000 K and 1 bar, and all else is at 0 K. With the Fermi level less than 2.13 eV above the valence-band top its energy is below zero, so it would form until it had pushed the Fermi level back.", "HSE06 often makes so wide a gap too narrow, by a few tenths of an eV or, in the widest, by over 2 eV, so levels may lie further from one edge or both than is given, and one just inside the true gap may be missed. The edges' error also passes into the formation energies of charged states, and of those with a shallow or localised carrier.", "Another form of this crystal is 2 meV per atom lower, so this one may be unstable to a distortion that this supercell can't hold."]}, "run_times": {"this_property": ["Our DFT code, r²SCAN single point (18 atoms, 32 k-points): 11 s on 4 vCPUs (AMD EPYC).", "Our DFT code, HSE06 single point with band energies (18 atoms, 16 k-points, bands at 1 k-point): 38 s on 16 vCPUs (AMD EPYC).", "Our DFT code, r²SCAN single point with band energies (18 atoms, 75 k-points, bands at 4 k-points): 13 s on 4 vCPUs (AMD EPYC).", "Our DFT code, r²SCAN DFPT Γ-point phonons, permittivity and Born charges with their ground state (18 atoms, 32 k-points, further k-points of its own for the field's response): 40 s on 16 vCPUs (AMD EPYC).", "pydefect, finite-size charge corrections, 9 runs: 2 to 4 s each on 4 vCPUs, summing to 26 s.", "Its runs, timed or not, include those on the perfect crystal, and any on an element, but not those behind its hull of competing phases."]}}